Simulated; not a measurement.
{"formula": "Tl2PaTe3", "space_group": "C2/m", "property": "orbital make-up of the electronic states", "method": {"name": "r²SCAN+rVV10, with Löwdin's projections of the states", "program": "our DFT code", "known_error": "In our tests on 61 crystals, our DFT code and VASP agreed within 0.05 eV on a centre and 1 point on a share nine times in ten, but another choice of orbitals often changes a share by 10 to 60% of itself, and typically moves a centre by 0.1 eV, or by 0.3 for an early metal's d and 0.7 for a metal's p."}, "notes": ["Our DFT code projects the states on free atoms' orbitals, made orthogonal by Löwdin's method, and our own script averages over energy, so counts and shares are approximate.", "A shell's centre is the mean energy of the middle 80% of its filled states, over all its element's atoms, and its marks are the means around their 10% and 90% points. Its count includes its share of the bonds, so a formally empty shell has one too.", "In reality the 5f states of Pa are much changed by spin–orbit coupling and by correlation, which are left out, so their figures are only a rough guide.", "The shares of the highest filled and the lowest empty state are means over any states that are degenerate with them. Those within 0.3 eV can differ, since a flatter band nearby can outweigh that state.", "The rest of the states lies in shells that aren't named, such as most elements' outer s, or in no orbital, as between the atoms. Most metals' empty p shells aren't projected on, so their neighbours' counts and shares take in part of that weight.", "The d shell of Pa is wide enough to take in part of the neighbours' states, so its weight in the filled states can be too high.", "These states are calculated without spin–orbit coupling, which would split Te 5p and Tl 6p, and could mix or swap the make-up of the band edges.", "The remaining notes are on the crystal's structure and ground state.", "Few compounds of Pa have been made, so a missing competing phase is likelier than usual.", "A partly filled 5f shell has several states in r²SCAN, and a calculation can end in one that is up to 0.1 eV per atom above the lowest, with another gap and another ranking of the magnetic orders.", "The ground state leaves out spin–orbit coupling, which may narrow or close its gap.", "With moments on an open 5f shell, the gap in r²SCAN+rVV10 was typically one to two thirds of HSE06's in our tests, both without spin–orbit coupling, which may narrow them.", "r²SCAN+rVV10 can choose the wrong magnetic order, or give one to a crystal that really has none."], "caution": "The crystal's structure or ground state is in some doubt; see the notes after the results.", "values": {"filled_shells": {"Tl 6s": {"electrons_per_atom": 1.9, "centre_eV": -5.04, "lower_mark_eV": -6.3, "upper_mark_eV": -1.2}, "Tl 6p": {"electrons_per_atom": 1.1, "centre_eV": null, "lower_mark_eV": null, "upper_mark_eV": -1.6}, "Pa 6d": {"electrons_per_atom": 2.5, "centre_eV": null, "lower_mark_eV": null, "upper_mark_eV": -1.3}, "Pa 5f": {"electrons_per_atom": 1.8, "centre_eV": -0.63, "lower_mark_eV": -2.4, "upper_mark_eV": 0.0}, "Te 5s": {"electrons_per_atom": 1.7, "centre_eV": -10.89, "lower_mark_eV": -11.7, "upper_mark_eV": -9.2}, "Te 5p": {"electrons_per_atom": 4.3, "centre_eV": -2.37, "lower_mark_eV": -4.4, "upper_mark_eV": -1.2}}, "shares_within_0.3_eV_of_the_valence_band_top_percent": {"Pa 5f": 99, "Te 5p": 1}, "shares_within_0.3_eV_of_the_conduction_band_bottom_percent": {"Pa 5f": 82, "Pa 6d": 6, "Te 5p": 5, "Tl 6p": 5, "the rest": 2}, "shares_of_the_highest_filled_state_percent": {"Pa 5f": 98, "Te 5p": 1}, "shares_of_the_lowest_empty_state_percent": {"Pa 5f": 73, "Tl 6p": 14, "Pa 6d": 6, "Te 5p": 4, "Te 5s": 1, "the rest": 2}}, "structure": {"cell": {"a": 8.003, "b": 13.65, "c": 8.353, "beta": 107.88}, "sites": [["Tl", "2a", 0, 0, 0], ["Tl", "2d", 0, 0.5, 0.5], ["Tl", "4g", 0, 0.3458, 0], ["Pa", "4h", 0, 0.1691, 0.5], ["Te", "4i", 0.21, 0, 0.7134], ["Te", "8j", 0.2414, 0.1812, 0.2712]], "relaxed_in": "r²SCAN+rVV10", "starting_structure": "a calculated one from the Alexandria database"}, "ground_state": {"method": "r²SCAN+rVV10", "program": "our DFT code", "energy_above_hull_meV_per_atom": 0, "magnetic_order": "antiferromagnetic"}, "notes_on_the_results": {"notes": ["Part of Tl 6p lies far down, among the s bands, which pull its lower mark down to −11.0 eV, and can pull its centre too, which comes out at −3.98 eV, so neither is given as a value.", "Part of Pa 6d lies far down, among the s bands, which pull its lower mark down to −10.5 eV, and can pull its centre too, which comes out at −3.50 eV, so neither is given as a value.", "Energies are from the valence-band top, and states are counted down to −12 eV, or −17 for Tl 6s, Tl 6p, Pa 6d, Te 5s and Te 5p. A shell may have gaps between its marks, so its centre is a mean and needn't be a level. Weight in a distant band can pull a mark far out, and the centre too.", "The remaining notes are on the crystal's structure and ground state.", "The ground state's moments on protactinium are the spins alone, without the orbital moments that spin–orbit coupling brings. The real moments on protactinium, and their order, may be quite different, or they may vanish."]}, "run_times": {"this_property": ["Our DFT code, r²SCAN+rVV10 single point with density of states (12 atoms, 100 k-points, 567-point k-mesh for the density of states, spin-polarised): 11 min on 16 vCPUs (Intel Xeon)."]}}